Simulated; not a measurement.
{"formula": "Na2MgMoO4", "space_group": "P2/m", "property": "magnetic ground state among collinear orders", "method": {"name": "r²SCAN+U (U = 2.7 eV on Mo)", "program": "dft", "known_error": "On oxides and halides with a U in our tests, it told rightly whether a magnet has a net moment or is an antiferromagnet in 158 of 184, missed measured ordered moments by 0.3 μB on average, and gave an order to 10 of 11 that really have none. Its competing phases and elements may have used any of our builds. Put on one zero, their energies agreed within 0.13 meV per atom in nine of ten, but about one magnetic run in fifty ended in another state."}, "notes": ["The moments are spins alone, and a site's is that within a sphere whose radius is about 0.4 of its atom's shortest bond. That holds only a third to three quarters of a 4d or 5d ion's spin.", "The gap in r²SCAN+U may be too narrow, but a U on Mo or W can also open a gap in a crystal that is really a metal."], "caution": "Some of these results are doubtful; see the notes after them.", "structure": {"cell": {"a": 5.339, "b": 3.076, "c": 5.64, "beta": 108.07}, "sites": [["Na", "1a", 0, 0, 0], ["Na", "1e", 0.5, 0.5, 0], ["Mg", "1f", 0, 0.5, 0.5], ["Mo", "1g", 0.5, 0, 0.5], ["O", "2m", 0.2462, 0, 0.6973], ["O", "2n", 0.2653, 0.5, 0.287]], "relaxed_in": "r²SCAN+U (U = 2.7 eV on Mo)", "starting_structure": "a calculated one from the Alexandria database"}, "values": {"magnetic_order": "antiferromagnetic", "kind_of_order_is_decided_in_this_method": true, "net_moment_μB_per_formula_unit": 0.0, "site_moments_μB": {"Mo": [1.09, -1.09]}, "list_of_orders": [{"order": "the ground state's order (spins opposed in all of the Mo–Mo pairs at 3.12 Å, all at 5.32 Å, all at 5.61 Å and none at 6.42 Å)", "energy_meV_per_magnetic_atom": -41}, {"order": "spins opposed in all of the Mo–Mo pairs at 3.12 Å, all at 5.32 Å, none at 5.61 Å and all at 6.42 Å", "energy_meV_per_magnetic_atom": -41}, {"order": "spins opposed in all of the Mo–Mo pairs at 3.12 Å, half at 5.32 Å, half at 5.61 Å and 2/3 at 6.42 Å", "energy_meV_per_magnetic_atom": -40}, {"order": "spins opposed in all of the Mo–Mo pairs at 3.12 Å, half at 5.32 Å, half at 5.61 Å and 1/3 at 6.42 Å", "energy_meV_per_magnetic_atom": -40}, {"order": "parallel spins", "energy_meV_per_magnetic_atom": 0}]}, "ground_state": {"method": "r²SCAN+U", "program": "dft", "energy_above_hull_meV_per_atom": 18}, "notes_on_the_results": {"notes": ["By their coarse meshes of k-points, the list's energies can be several meV off.", "Spins are opposed in all of the Mo–Mo pairs at 3.08 Å. The spins form alternating (1 1 −1) layers, 2.5 Å apart.", "This is the lowest state found from 13 collinear starts. The list's distances and energies, per Mo, are from rougher runs with fewer k-points, on the structure relaxed from parallel spins. With the two compared states relaxed and with the full k-points, this state lies 60 meV per Mo below parallel spins. The list leaves out further states, from −40 up.", "The electrons with a U may settle in several states, and this is the lowest that a search found in this cell.", "A U works against bonds between atoms of Mo or W, and favours moments in their place. In our tests the U stretched the Mo–Mo pairs of four halides 0.6 to 0.7 Å beyond their measured lengths, which r²SCAN alone missed by 0.2 to 0.3. It stretched two other crystals' by 0.2, and left several as they were. In this crystal, atoms of Mo or W have moments, and their polyhedra share edges or faces. Not all such neighbours really bond. But if these do, their moments, their couplings and the gap may be false, and a form with shorter bonds may be more stable. An oxide may also seem much more stable than it is: of 36 with such moments, the U lowered the energy above the hull in 28, and by over 100 meV per atom in 11."]}}